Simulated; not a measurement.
{"formula": "BiScIrO6", "space_group": "P-31c", "property": "magnetic ground state among collinear orders", "method": {"name": "r²SCAN", "program": "dft", "known_error": "On insulators without a U in our tests, it told rightly whether a magnet has a net moment or is an antiferromagnet in 124 of 135, missed measured ordered moments by 0.4 μB on average, and gave an order to 9 of 22 that really have none. Its competing phases and elements may have used one too. Put on one zero, their energies agreed within 0.13 meV per atom in nine of ten, but about one magnetic run in fifty ended in another state."}, "notes": ["The moments are spins alone, and a site's is that within a sphere whose radius is about 0.4 of its atom's shortest bond. That holds only a third to three quarters of a 4d or 5d ion's spin.", "The values with spin–orbit coupling rest on a further run, with no atom moved and the spins started along c. All the others leave it out.", "The magnetic orders were compared without spin–orbit coupling, which is strong on Ir, and can change which is lowest."], "caution": "Some of these results are doubtful; see the notes after them.", "structure": {"cell": {"a": 5.291, "c": 9.725}, "sites": [["Bi", "2b", 0, 0, 0], ["Sc", "2c", "1/3", "2/3", 0.25], ["Ir", "2d", "2/3", "1/3", 0.25], ["O", "12i", 0.0223, 0.3736, 0.6384]], "relaxed_in": "r²SCAN", "starting_structure": "a calculated one from the Alexandria database"}, "values": {"magnetic_order": "antiferromagnetic", "kind_of_order_is_decided_in_this_method": true, "net_moment_μB_per_formula_unit": 0.0, "site_moments_μB": {"Ir": [1.03, -1.03], "O": [0.15, -0.15]}, "with_spin_orbit": {"sizes_of_spin_moments_μB": {"Ir": 0.93, "O": 0.14}}, "without_it_on_the_same_k_points": {"sizes_of_spin_moments_μB": {"Ir": 1.03, "O": 0.15}}, "list_of_orders": [{"order": "the ground state's order (spins opposed in 2/3 of the Ir–Ir pairs at 5.30 Å and 1/3 at 5.73 Å)", "energy_meV_per_magnetic_atom": -80}, {"order": "spins opposed in none of the Ir–Ir pairs at 5.30 Å and all at 5.73 Å", "energy_meV_per_magnetic_atom": -79}, {"order": "spins opposed in 2/3 of the Ir–Ir pairs at 5.30 Å and half at 5.73 Å", "energy_meV_per_magnetic_atom": -72}, {"order": "spins opposed in 2/3 of the Ir–Ir pairs at 5.30 Å and 2/3 at 5.73 Å", "energy_meV_per_magnetic_atom": -63}, {"order": "parallel spins", "energy_meV_per_magnetic_atom": 0}]}, "ground_state": {"method": "r²SCAN", "program": "dft", "energy_above_hull_meV_per_atom": 39}, "notes_on_the_results": {"notes": ["By their coarse meshes of k-points, the list's energies can be several meV off.", "Spins are opposed in 2/3 of the Ir–Ir pairs at 5.29 Å and in 1/3 at 5.74 Å. The spins form (100) layers 1.5 to 3.1 Å apart, two up and two down.", "This is the lowest state found from seven collinear starts. The list's distances and energies, per Ir, are from rougher runs with fewer k-points, on the structure relaxed from parallel spins. With the two compared states relaxed and with the full k-points, this state lies 82 meV per Ir below parallel spins. The list leaves out further states, from −39 up.", "Without a U, the gap in r²SCAN of a compound with moments on an open d shell can be several times too narrow."]}}